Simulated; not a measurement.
{"formula": "BaSrTi2O6", "space_group": "Fm-3m", "property": "relaxed structure and ground state", "method": {"name": "HSEsol", "program": "dft", "in_general": "The crystal is relaxed with density functional theory in a plane-wave PAW code, using HSEsol, a hybrid of PBEsol with a quarter of exact exchange at short range, with spin. DFT starts from a learned potential's guess (PET-MAD or PET-OMat) where that lies near the starting structure, and from the starting structure too where the guess goes far. A few collinear magnetic orders are tried wherever a moment survives, and the relaxation keeps the starting symmetry unless such an order lowers it. All this is at 0 K, for perfectly ordered crystals, without zero-point energy, spin–orbit coupling, a Hubbard U or long-range dispersion forces. Here r²SCAN relaxes each crystal first and searches its magnetic orders. HSEsol then relaxes it again on a coarser k-mesh, and its energy is corrected to the usual mesh by the change that r²SCAN shows between the two. In HSE06, where we tested it, that leaves an error of about 2 meV per atom in an insulator, and up to 20 in a metal. Where both functionals give a crystal no moments and a gap of over 0.15 eV, and r²SCAN shows that the coarser mesh displaces its structure, that is corrected in the same way.", "caveats": ["HSEsol keeps HSE06's screening length, which HSE06's authors chose partly by its agreement with 13 solids' measured band gaps, and this crystal may have been among them.", "The real crystal has Ba and Sr at random. This is an ordered cubic model of it, in which they alternate."]}, "structure": {"cell": {"a": 7.814}, "sites": [["Ba", "4a", 0, 0, 0], ["Sr", "4b", 0.5, 0.5, 0.5], ["Ti", "8c", 0.25, 0.25, 0.25], ["O", "24d", 0, 0.25, 0.25]], "relaxed_in": "HSEsol", "starting_structure": "a guess, made by putting Sr on some of the Ba sites of a supercell of BaTiO3", "before_relaxation": {"space_group": "Fm-3m", "cell": {"a": 7.899}, "sites": [["Ba", "4a", 0, 0, 0], ["Sr", "4b", 0.5, 0.5, 0.5], ["Ti", "8c", 0.25, 0.25, 0.25], ["O", "24d", 0, 0.25, 0.25]]}}, "values": {"volume_Å3_per_atom": 11.93, "density_g_per_cm3": 5.8, "formation_energy_eV_per_atom": -3.359, "band_gap_eV": 3.31, "least_direct_gap_eV": 3.31, "magnetic_order": "none"}, "notes_on_the_results": {"notes": ["Relaxed BaSrTi₂O₆: space group Fm-3m, 10 atoms in the primitive cell, 11.93 Å³ per atom, 5.80 g/cm³", "Neighbours: Ba has 12 O at 2.76 Å [BaO₁₂ cuboctahedron]. Sr has 12 O at 2.76 Å [SrO₁₂ cuboctahedron]. Ti has 6 O at 1.95 Å [TiO₆ octahedron]. O has 2 Ti at 1.95 Å (180° apart), 2 Ba at 2.76 Å and 2 Sr at 2.76 Å. The shortest Ba–Ti distance is 3.38 Å, Sr–Ti 3.38 Å, Ba–Sr 3.91 Å and Ti–Ti 3.91 Å.", "Formation energy: −3.359 eV per atom, from bcc Ba (space group Im-3m), fcc Sr (space group Fm-3m, ferromagnetic in the lowest state that our search found in HSEsol, unlike the real metal), ω-Ti (space group P6/mmm, ferrimagnetic in the lowest state that our search found in HSEsol, unlike the real metal; HSEsol puts this form 27 meV per atom lower than hcp Ti) and O₂ molecules.", "Magnetism: no moments.", "r²SCAN had relaxed the crystal to 12.35 Å³ per atom.", "Band gap (HSEsol): 3.31 eV, direct, at Γ. On this structure r²SCAN's gap is 2.30 eV, and direct."]}, "run_times": {"this_calculation": ["The learned potential PET-MAD, first guess at the structure, which DFT may not use (10 atoms): 14 s on 4 vCPUs (AMD EPYC).", "r²SCAN single point, 4 runs (10 atoms): from 6 s (4×4×4 k-mesh, spin-polarised) to 7 s (7×7×7 k-mesh) on 4 vCPUs (Intel Xeon), summing to 25 s.", "r²SCAN relaxation (10 atoms, 4×4×4 k-mesh, 2 steps): 6 s on 4 vCPUs (Intel Xeon).", "HSEsol relaxation (10 atoms, 4×4×4 k-mesh, 4 steps): 24 s on 16 vCPUs (AMD EPYC).", "r²SCAN single point with band energies, 2 runs (10 atoms, 4×4×4 k-mesh): 4 s (bands at 2 k-points) and 7 s (bands at 32 k-points) on 4 vCPUs (Intel Xeon).", "HSEsol single point (10 atoms, 4×4×4 k-mesh): 6 s on 16 vCPUs (AMD EPYC).", "Together these used 12 vCPU-minutes."]}}